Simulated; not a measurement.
{"formula": "Fe3SnN", "space_group": "Pm-3m", "property": "magnetic ground state among collinear orders", "method": {"name": "r²SCAN", "program": "dft", "known_error": "On metals of V to Ni other than oxides and halides in our tests, it told rightly whether a magnet has a net moment or is an antiferromagnet in 82 of 96, made strong magnets' net moments 14% too large on average, and gave moments to 13 of 22 that have no magnetic order. Its competing phases and elements may have used any of our builds. Put on one zero, their energies agreed within 0.13 meV per atom in nine of ten, but about one magnetic run in fifty ended in another state."}, "notes": ["The moments are spins alone, and a site's is that within a sphere whose radius is about 0.4 of its atom's shortest bond.", "The values with spin–orbit coupling rest on a further run, with no atom moved and the spins started along c. All the others leave it out.", "Moments that are too large can reverse the polarisation's sign, as they do in iron.", "In our tests r²SCAN made most magnetic metals' net moments too large, a few by over half. A weak moment can be several times too large, and even a large one may not be real."], "caution": "Some of these results are doubtful; see the notes after them.", "structure": {"cell": {"a": 3.914}, "sites": [["Fe", "3c", 0, 0.5, 0.5], ["Sn", "1a", 0, 0, 0], ["N", "1b", 0.5, 0.5, 0.5]], "relaxed_in": "r²SCAN", "starting_structure": "a calculated one from the Open Quantum Materials Database"}, "values": {"magnetic_order": "ferromagnetic", "kind_of_order_is_decided_in_this_method": true, "net_moment_μB_per_formula_unit": 6.53, "magnetisation_T": 1.27, "site_moments_μB": {"Fe": 2.14, "Sn": -0.1, "N": 0.06}, "spin_polarisation_at_fermi_level_percent": -36, "with_spin_orbit": {"sizes_of_spin_moments_μB": {"Fe": 2.12}, "net_spin_moment_μB_per_formula_unit": 6.47}, "without_it_on_the_same_k_points": {"sizes_of_spin_moments_μB": {"Fe": 2.12}, "net_spin_moment_μB_per_formula_unit": 6.47}, "list_of_orders": [{"order": "parallel spins", "energy_meV_per_magnetic_atom": 0}, {"order": "spins opposed in 2/3 of the Fe–Fe pairs at 2.77 Å and none of the bridged Fe–Fe pairs at 3.91 Å", "energy_meV_per_magnetic_atom": 55}, {"order": "spins opposed in half of the Fe–Fe pairs at 2.77 Å and all of the bridged Fe–Fe pairs at 3.91 Å", "energy_meV_per_magnetic_atom": 64}]}, "ground_state": {"method": "r²SCAN", "program": "dft", "energy_above_hull_meV_per_atom": 152}, "notes_on_the_results": {"notes": ["By their coarse meshes of k-points, the list's energies can be several meV off.", "The polarisation is averaged over about 0.1 eV, and is negative since it favours the minority spin.", "The pairs that N bridges at over 140° are Fe–N–Fe at 3.91 Å (180°).", "This is the lowest state found from 12 collinear starts. The list's distances and energies, per Fe, are from rougher runs with fewer k-points, on the structure relaxed from parallel spins. With the two compared states relaxed and with the full k-points, the best other state (spins opposed in 2/3 of the Fe–Fe pairs at 2.77 Å and 1/3 of bridged Fe–Fe at 3.91 Å) lies 11.2 meV per Fe higher. The list leaves out further states, from +69 up.", "The best other state, which lay at +69 meV per Fe in the rougher runs, has relaxed into a structure that differs from the ground state's by a strain of up to 1.1% and shifts of up to 0.19 Å. A start with parallel spins that is relaxed from there reaches no clearly lower form."]}}